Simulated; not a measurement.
{"formula": "TiNbInC", "space_group": "P-6m2", "property": "optical response and colour of a metal", "method": {"name": "r²SCAN", "program": "dft", "known_error": "In our tests on 21 metals, its reflectance near 633 nm missed the measured one by 4 percentage points in the median, but by 19 to 28 in copper, TiN and AuAl₂, and in an earlier test by 38 in VN."}, "notes": ["The spectrum is that of independent particles, without local fields or spin–orbit coupling. The free electrons' damping isn't calculated, but taken as 0.1 eV. The transitions between bands are smeared by 0.1 eV, and their lifetimes, which would smooth peaks and dips, are left out.", "A reflectance is a flat surface's at normal incidence, and the colour is that of its mirror reflection in daylight. They and ε are means over polarisations. The film is free-standing and has that mean ε, and the sunlight is AM1.5G. The sphere is far smaller than the wavelength, and a value for a range is a mean over photon energy. The dip is the lowest clear local minimum from 390 to 750 nm, and its place is only rough.", "The lowest plasmon is taken as the first energy at which ε₁ rises through zero with an ε₂ under 2, or under 5 if that zero is sharp. The strongest peak of energy loss can lie far higher. Over 8 eV ε₁ often grazes zero, so the plasmon can be many eV wide, and another zero could have counted. Its energy hasn't been tested against measurement."], "values": {"unscreened_plasma_energy_of_free_electrons_eV": 2.92, "least_unscreened_plasma_energy_over_polarisations_eV": 2.15, "polarisation_of_plasmon_and_onset": "across c", "lowest_plasmon_eV": 16.24, "interband_onset_eV": null, "reflectance_percent": {"450 nm": 50, "550 nm": 49, "633 nm": 46, "650 nm": 47}, "permittivity_at_633_nm": {"ε1": 7.5, "ε2": 17}, "dip_in_reflectance": {"wavelength_nm": 620, "reflectance_percent": 46}, "interband_ε2": {"0.5 eV": 40, "0.75 eV": 43, "1 eV": 31, "1.25 eV": 27, "1.5 eV": 25, "2 eV": 17, "3 eV": 17, "5 eV": 13}, "colour_CIELAB": {"L*": 75, "a*": -3, "b*": -1, "C*": 3}, "sunlight_absorbed_by_an_opaque_piece_percent": 47, "daylight_through_a_10_nm_film_percent": 22, "width_of_hyperbolic_range_eV": 0.0, "absorption_of_a_small_sphere_in_water_um2_per_um3": {"400 to 700 nm": 12, "700 to 1350 nm": 5.0}, "mean_interband_ε2_from_800_to_2500_nm": 34}, "structure": {"cell": {"a": 3.131, "c": 14.42}, "sites": [["Ti", "2g", 0, 0, 0.3329], ["Nb", "2h", "1/3", "2/3", 0.1693], ["In", "1a", 0, 0, 0], ["In", "1d", "1/3", "2/3", 0.5], ["C", "2i", "2/3", "1/3", 0.2572]], "relaxed_in": "r²SCAN", "starting_structure": "a calculated one from the Open Quantum Materials Database"}, "ground_state": {"method": "r²SCAN", "program": "dft", "energy_above_hull_meV_per_atom": 0, "magnetic_order": "none"}, "notes_on_the_results": {"notes": ["The free electrons' plasma energy is 2.92 eV (3.2 across c and 2.1 along c). The plasmon is given for light polarised across c, where the crystal conducts best. That polarisation's ε₁ first rises through zero at 0.42 eV, but with an ε₂ of 50 that is too damped to count as a plasmon. The lowest zero that is sharp, or has little loss, is the plasmon at 16.24 eV.", "Up to 8 eV, the mean ε₂ of the transitions between bands has local peaks of 48 at 0.6 eV, 22 at 2.4 eV, 16 at 4.7 eV and 12 at 6.4 eV. For light polarised across c, the ε₂ of the transitions between bands is already over 1 at 0.3 eV, the lowest energy that is looked at, so no onset is given. A clear window, in which it stays under 1 just above the plasmon, is looked for only where the plasmon lies under 5 eV.", "The absorption of a small sphere of it in water has no strong, clear peak between 0.5 and 5 eV, but rises to 39 μm² per μm³ by 5 eV. The sphere's plasmon needs ε₁ near −3.5 and a small ε₂.", "From 4.66 eV to 5.15 eV, ε₁ is negative for one polarisation and positive for another, and that is the widest of several such stretches. But to count as hyperbolic it has to be larger in size than ε₂ in both, and no such range is 0.05 eV wide. Within that stretch it comes nearest at 4.79 eV, where ε is −2.8 + 15i across c and 3.3 + 17i along c."]}, "run_times": {"this_property": ["r²SCAN single point with independent-particle optics (8 atoms, 588 k-points, 101 bands, k·p interpolation between the k-points): 68 s on 4 vCPUs (AMD EPYC)."]}}